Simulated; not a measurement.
{"material": "amorphous C₄₈B₄₂H₁₀ at 1.727 g/cm³", "nominal_atomic_percent": {"B": 42.0, "C": 48.0, "H": 10.0}, "how_its_cells_were_made": "Learned potentials (NEPs) cooled 6 melts of about 110 atoms (starting temperature 3200 to 3500 K) at 7 to 30 K/ps, at the stated density. Of several coolings of each, the amorphous one of lowest energy was annealed by the learned potential PET-MAD. The amorphous ones were 6 from NEP89. VASP, in r²SCAN+rVV10 without spin, then relaxed each glass's atoms at 0 K. Springs hindered gas molecules from forming while it was hot. The density is an input. So fast a quench leaves far more dangling bonds than a real film has, and the composition may really crystallise or unmix.", "cell": "Number 5 of 6. One cell's values scatter about the glass's.", "atoms_in_the_cell": {"B": 45, "C": 52, "H": 11}, "structure": {"method": "A learned potential's quench, last relaxed in r²SCAN+rVV10 by our DFT code.", "cubic_cell_side_angstrom": 10.256, "positions_angstrom": {"B": [[3.01, 1.08, 2.52], [2.54, 3.94, 4.33], [5.0, 1.27, 3.32], [1.32, 2.41, 6.35], [6.64, 5.72, 3.17], [8.53, 8.93, 7.86], [5.11, 7.55, 7.76], [2.09, 2.31, 0.29], [4.17, 7.45, 3.19], [7.7, 2.46, 5.25], [4.8, 9.61, 6.21], [4.9, 7.6, 5.29], [6.62, 9.21, 0.09], [3.73, 0.34, 10.19], [3.75, 5.63, 4.95], [2.2, 4.74, 1.32], [3.83, 1.76, 5.44], [0.48, 5.46, 2.89], [5.81, 7.31, 1.37], [1.58, 1.57, 4.74], [4.65, 3.42, 1.36], [4.32, 8.71, 1.0], [5.18, 3.68, 4.21], [5.85, 1.3, 1.65], [2.22, 8.72, 9.04], [2.68, 9.61, 4.82], [4.28, 5.29, 2.57], [3.91, 5.2, 10.13], [8.23, 7.13, 1.38], [7.96, 0.71, 9.49], [2.9, 3.32, 7.06], [0.73, 7.13, 0.81], [7.19, 9.15, 5.19], [4.49, 6.64, 9.19], [2.89, 0.69, 7.53], [6.83, 9.63, 7.68], [7.15, 9.26, 2.61], [10.07, 5.42, 0.97], [1.29, 3.13, 2.68], [9.21, 0.36, 6.26], [8.11, 2.17, 0.05], [5.1, 9.66, 3.54], [4.55, 9.57, 8.8], [0.47, 8.4, 6.65], [10.08, 7.69, 9.42]], "C": [[7.61, 9.64, 9.1], [7.07, 8.26, 1.28], [10.16, 3.77, 4.61], [4.12, 5.54, 6.42], [1.35, 0.13, 5.32], [1.47, 2.24, 9.12], [9.04, 1.85, 5.77], [1.6, 1.71, 3.18], [1.14, 8.34, 10.09], [3.52, 7.11, 4.5], [7.88, 9.62, 6.59], [0.31, 9.86, 6.1], [10.17, 3.83, 0.72], [3.64, 4.68, 7.44], [1.31, 3.42, 1.09], [3.07, 10.05, 8.86], [4.93, 6.7, 6.56], [4.38, 1.99, 1.93], [6.16, 0.21, 2.61], [3.44, 9.97, 3.33], [4.7, 7.35, 0.25], [1.55, 7.54, 5.98], [1.08, 4.29, 3.82], [3.94, 8.81, 2.49], [2.54, 8.04, 5.15], [5.12, 2.18, 4.66], [2.08, 2.11, 7.76], [9.15, 5.44, 3.16], [5.37, 9.13, 7.61], [9.7, 7.89, 7.89], [0.09, 2.26, 9.2], [8.98, 4.37, 4.15], [10.19, 2.67, 5.6], [9.45, 6.84, 0.43], [6.31, 1.85, 5.58], [9.48, 2.88, 10.19], [3.63, 0.38, 6.16], [6.54, 4.42, 4.02], [5.59, 8.99, 4.95], [6.1, 3.52, 0.82], [6.79, 2.33, 0.88], [5.1, 9.68, 0.0], [3.73, 4.67, 1.26], [1.24, 5.92, 1.62], [2.62, 2.81, 5.45], [3.88, 5.23, 8.75], [7.71, 3.82, 4.5], [5.34, 6.45, 2.59], [3.23, 1.38, 0.92], [8.06, 6.11, 2.6], [8.05, 9.04, 3.87], [3.9, 4.52, 3.86]], "H": [[9.8, 1.87, 8.34], [8.81, 9.84, 3.88], [9.2, 6.98, 7.5], [1.58, 6.47, 6.18], [0.82, 9.16, 0.51], [8.62, 8.11, 3.91], [0.91, 0.98, 2.72], [6.1, 2.27, 6.59], [6.37, 0.79, 5.78], [2.39, 7.89, 8.2], [6.55, 4.41, 0.38]]}}, "density": {"method": "It's an input.", "g_per_cm3": 1.73}, "pressure": {"method": "The static pressure at that density, in r²SCAN+rVV10 by our DFT code.", "known_error": "It was within 1.5 GPa of VASP's in 19 films. It depends on the quench, and isn't a prediction of a deposited film's stress.", "gpa": -3.8}, "thermal_conductivity": {"method": "Calculated by the harmonic theory of Allen and Feldman, in r²SCAN+rVV10 without spin, by our plane-wave PAW DFT code. That relaxed the cell's atoms again at its volume, to 0.003 eV/Å, and found its force constants by perturbation theory, at 500 eV and the k-point (¼, ¼, ¼). They were interpolated to 4×4×4 wavevectors. The long-ranged forces of the Born charges are left out in this cell, where the filled and empty levels at that k-point, which may be a defect's, lie within 0.5 eV, and the levels there are smeared by 0.05 eV. A mode's diffusivity sums its couplings to the others by the heat flux, and we gave that sum's delta function a Gaussian's standard deviation of 2.2 meV, which is four spacings of the lower half of the modes. The modes have Bose–Einstein statistics, and the structure is frozen at every temperature. Anharmonicity, the long free paths of sound waves, any electrons' heat and a film's interfaces are left out.", "known_error": "It failed its check, and can read far too low. For 17 films of silicon nitride, silicon and carbon at room temperature, it gave a median 0.7 of the measured value, and 0.4 to 1.0 for eight in ten. It told them apart no better than one constant does. Hydrogenated silicon came out at a third of the measured value, and a bulk diamond-like carbon at under a tenth. Three carbon films read 0.8 to 1.5 at room temperature, and 0.4 to 0.9 at 100 K.", "cautions": ["Some of these results are doubtful; see the notes after them."], "at_300_k_w_per_m_k": 1.28, "along_x_y_and_z_at_300_k_w_per_m_k": [1.34, 1.12, 1.39], "by_temperature_w_per_m_k": {"100 K": 0.362, "150 K": 0.628, "200 K": 0.882, "250 K": 1.1, "300 K": 1.28, "400 K": 1.54, "500 K": 1.71, "600 K": 1.82}, "notes_on_the_results": {"cautions": ["In this cell, halving or doubling the Gaussian changes the value at 100 K by 11%."]}}, "run_times": ["r²SCAN+rVV10 relaxation, perturbation theory and Allen–Feldman sums in our DFT code (108 atoms): 429 s on 16 vCPUs (AMD EPYC)."]}